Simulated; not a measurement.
{"formula": "MgZn2S3", "space_group": "Cmc2_1", "property": "surface energy and band edges", "of": {"face": "(1 1 0)", "termination": "MgZnS2, with Zn2S2 at 1.92 Å beneath it as cut"}, "method": {"name": "r²SCAN on a slab, with HSE06 for the band edges that are marked so", "program": "dft", "known_error": "In our tests on ten faces, ionisation energies were on average 0.4 eV off in HSE06 and 0.8 in r²SCAN, and up to 1.1 and 1.7 too low (MgO), and seven faces' affinities 0.3 and 0.4 eV off on average, and up to 0.9 and 1.2; the surface energy is untested."}, "notes": ["The cut breaks 4.7 Mg–S (2.45 Å) and 4.7 Zn–S (2.34 Å) bonds per nm², for the two new faces together.", "The slab is bare and stoichiometric. A learned potential (PET-OMat) chose its cut and starting positions, from which r²SCAN relaxed it, with its middle held. A reconstruction may have been missed.", "The remaining notes are on the crystal's structure and ground state.", "The gap in r²SCAN is typically 20 to 30% too narrow, by our tests."], "values": {"surface_energy_J_per_m2": 0.58, "ionisation_energy_eV": 6.31, "electron_affinity_eV": 3.06, "ionisation_energy_hse06_eV": 6.75, "electron_affinity_hse06_eV": 2.92, "gap_at_face_eV": 3.25, "tensile_surface_stress_averaged_over_directions_N_per_m": 0.2, "outer_atoms_move_out_from_slab_middle_A": {"S": 0.12, "Mg": -0.35, "Zn": -0.44}}, "structure": {"cell": {"a": 11.644, "b": 6.723, "c": 6.317}, "sites": [["Mg", "4a", 0, 0.1704, 0], ["Zn", "8b", 0.1686, 0.3349, 0.4986], ["S", "4a", 0, 0.1779, 0.6125], ["S", "8b", 0.1726, 0.3394, 0.1278]], "relaxed_in": "r²SCAN", "starting_structure": "a calculated one from the Alexandria database", "slab": {"atoms": 36, "thickness_A": 17.5, "surface_cell": {"a": 6.32, "b": 6.72, "gamma": 90.0}}}, "ground_state": {"method": "r²SCAN", "program": "dft", "energy_above_hull_meV_per_atom": 17, "magnetic_order": "none"}, "notes_on_the_results": {"notes": ["Another cut of this face gives 0.53 J/m², as the mean of its two sides."]}, "run_times": {"this_property": ["The learned potential PET-OMat, first guess at the structure, which DFT may not use (12 atoms): 14 s on 4 vCPUs (AMD EPYC).", "The learned potential PET-OMat, screening and relaxations of candidate slabs, 3 runs (at most 128 atoms): from 39 s (1 face) to 3.7 min (12 faces) on 16 vCPUs, summing to 5.3 min.", "r²SCAN relaxation in a fixed cell (24 atoms, 9 k-points, cell with vacuum, 4 steps): 38 s on 4 vCPUs (Intel Xeon 6975P-C).", "r²SCAN single point, 4 runs: from 8 s (12 atoms, 64 k-points) to 18 s (12 atoms, 60 k-points) on 4 vCPUs, summing to 57 s.", "r²SCAN relaxation in a fixed cell, 7 runs (cell with vacuum): from 18 s (24 atoms, 9 k-points, 4 steps) to 44 s (72 atoms, 6 k-points, 5 steps) on 16 vCPUs (Intel Xeon), summing to 3.5 min.", "r²SCAN single point, 6 runs (cell with vacuum): from 9 s (24 atoms, 4 k-points) to 67 s (48 atoms, 4 k-points) on 4 vCPUs, summing to 2.6 min.", "r²SCAN single point, 6 runs (cell with vacuum): from 16 s (36 atoms, 12 k-points) to 44 s (72 atoms, 8 k-points) on 16 vCPUs (Intel Xeon), summing to 3.1 min.", "r²SCAN single point with band energies, 4 runs (cell with vacuum): from 40 s (36 atoms, 12 k-points, bands at 16 k-points) to 88 s (72 atoms, 8 k-points, bands at 14 k-points) on 16 vCPUs (Intel Xeon), summing to 3.8 min.", "r²SCAN single point with band energies, 2 runs (12 atoms, bands at 1 k-point): 9 s (3×3×3 k-mesh) and 11 s (36 k-points) on 4 vCPUs (Intel Xeon).", "HSE06 single point (12 atoms, 3×3×3 k-mesh): 10 s on 16 vCPUs (AMD EPYC).", "HSE06 single point, 4 runs (4 k-points, cell with vacuum): from 14 s (24 atoms) to 1.8 min (48 atoms) on 16 vCPUs, summing to 2.8 min.", "Together these used 5.3 vCPU-hours.", "These runs were for 4 cuts of its faces together."]}}